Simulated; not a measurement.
{"formula": "Cs3AlAs2", "space_group": "P2_1/c", "property": "refractive index and optical absorption", "method": {"name": "r²SCAN+rVV10 by independent particles, moved to HSE06's gap, without excitons, local fields, phonons or spin–orbit coupling", "program": "dft", "known_error": "In our tests on 54 crystals with direct gaps over 1.2 eV, it missed the refractive index measured below the gap by 3% on average, while Abbe numbers were about a quarter too high, and absorption near the edge was often only half the measured."}, "notes": ["The onsets share the error of HSE06's gap. In our tests on 150 semiconductors to which it gave 1 to 4 eV, HSE06 missed the measured gap by 0.3 eV on average, and was up to about 1 eV too narrow in ionic ones.", "The remaining notes are on the crystal's structure and ground state.", "The gap in r²SCAN+rVV10 is typically 20 to 30% too narrow, by our tests."], "caution": "Some of these results are doubtful; see the notes after them.", "structure": {"cell": {"a": 11.341, "b": 8.787, "c": 19.31, "beta": 99.02}, "sites": [["Cs", "4e", 0.0818, 0.0478, 0.2465], ["Cs", "4e", 0.1535, 0.5163, 0.9689], ["Cs", "4e", 0.2647, 0.0794, 0.9231], ["Cs", "4e", 0.2924, 0.1226, 0.6621], ["Cs", "4e", 0.3581, 0.7364, 0.2889], ["Cs", "4e", 0.3774, 0.565, 0.6138], ["Al", "4e", 0.0451, 0.6145, 0.5539], ["Al", "4e", 0.4641, 0.0535, 0.4269], ["As", "4e", 0.0498, 0.1611, 0.0661], ["As", "4e", 0.1072, 0.7046, 0.14], ["As", "4e", 0.4016, 0.1399, 0.3118], ["As", "4e", 0.491, 0.71, 0.9681]], "relaxed_in": "r²SCAN+rVV10", "starting_structure": "a measured one from the Crystallography Open Database"}, "values": {"refractive_index_at_long_wavelengths": 2.39, "electronic_permittivity": 5.73, "refractive_index_at_589_nm": 2.84, "refractive_index_at_589_nm_by_polarisation": {"at 11° from a": 2.5, "along b": 2.92, "at 20° from c": 3.07}, "birefringence_at_long_wavelengths": 0.308, "birefringence_at_589_nm": 0.575, "abbe_number": null, "onset_of_direct_absorption_at_1_per_μm_eV": 1.89, "onset_above_band_gap_eV": 0.34, "onset_of_direct_absorption_at_10_per_μm_eV": 2.51, "direct_absorption_at_589_nm_per_μm": 2.1, "efficiency_of_an_ideal_solar_cell_0.5_μm_thick_by_direct_absorption_percent": 21.2}, "ground_state": {"method": "r²SCAN+rVV10", "program": "dft", "energy_above_hull_meV_per_atom": 3, "magnetic_order": "none"}, "notes_on_the_results": {"notes": ["Every transition is moved up by 0.36 eV, which makes the least direct gap 1.57 eV, as in HSE06. The band gap in HSE06 is 1.55 eV, and without phonons nothing is absorbed between the two.", "The transition across r²SCAN+rVV10's least direct gap, at Γ, is forbidden or nearly so: its Kane energy 2|p|²/m is under 0.01 eV. The first transition at that point whose mean Kane energy is 1 eV or more lies 0.96 eV higher.", "Direct absorption that is under 1 per μm, but can still matter in a thick piece, begins at the least direct gap of 1.57 eV.", "Some polarisation reaches 1 per μm at 1.75 eV, and at 2.16 eV all of them do, a spread of 0.42 eV. The first polarisation lies along b and the last perpendicular to the bc plane, 90° apart.", "Up to 9 eV, the mean ε₂, smoothed by 0.1 eV, has a peak of 6.9 at 4.3 eV.", "Light of 589 nm lies above the direct gap, so the index there is the real part of a complex one, which we haven't tested and which can change fast with the wavelength. The mean index rises by 0.4030 from 656 to 486 nm, for an Abbe number of 4.6, which doesn't count, since the crystal absorbs at or near those wavelengths.", "Sunlight (AM1.5G) offers 27.3 mA/cm² above the band gap of 1.55 eV, of which a film 500 nm thick on a mirror, with no reflection at its front, absorbs 18.5. With only the radiative loss of a perfect absorber with that gap, a film's efficiency would be 21.2%.", "The remaining notes are on the crystal's structure and ground state.", "Learned potentials relaxed some other structures of this formula and put them higher, and DFT didn't calculate them, so one may still be lower."]}, "run_times": {"this_property": ["HSE06 single point with band energies (48 atoms, 4 k-points, bands at 2 k-points): 58 s on 32 vCPUs (Intel Xeon).", "r²SCAN+rVV10 single point with independent-particle optics (48 atoms, 12 k-points, 555 bands, k·p interpolation between the k-points): 1.9 min on 16 vCPUs (AMD EPYC).", "r²SCAN+rVV10 single point with independent-particle optics (48 atoms, 12 k-points, 1 k-point for the optics, 83 empty bands): 61 s on 16 vCPUs (AMD EPYC).", "Together these used 77 vCPU-minutes."]}}